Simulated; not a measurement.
{"formula": "Ca2YSnO", "space_group": "P4/mmm", "property": "plasma frequency and Fermi velocity", "method": {"name": "r²SCAN", "program": "The DFT code and BoltzTraP2 26.3.1", "known_error": "In our tests on 28 metals, its plasma frequencies missed the measured ones by 13% in the median and were mostly too high, most of all in the magnets Fe and FeSn, at 1.7 and 2.6 times the measured."}, "notes": ["BoltzTraP2 interpolated the bands from 180 irreducible k-points. The sums over the Fermi surface are at 300 K, without spin–orbit coupling. The plasma frequency is Drude's, unscreened. All electrons are taken to have one mean free path λ, which isn't calculated. Correlations that make electrons heavier are left out."], "structure": {"cell": {"a": 4.782, "c": 4.783}, "sites": [["Ca", "2e", 0, 0.5, 0.5], ["Y", "1a", 0, 0, 0], ["Sn", "1c", 0.5, 0.5, 0], ["O", "1b", 0, 0, 0.5]], "relaxed_in": "r²SCAN", "starting_structure": "a calculated one from the Alexandria database"}, "values": {"plasma_frequency_eV": 3.19, "rms_fermi_velocity_1e5_m_per_s": 4.18, "resistivity_times_mean_free_path_1e-16_ohm_m2": 21.1, "lowest_plasma_frequency_eV": 3.15, "highest_plasma_frequency_eV": 3.21, "resistivity_times_mean_free_path_along_best_axis_1e-16_ohm_m2": 20.3, "resistivity_times_mean_free_path_along_worst_axis_1e-16_ohm_m2": 21.5}, "ground_state": {"method": "r²SCAN", "program": "dft", "energy_above_hull_meV_per_atom": 114, "magnetic_order": "none"}, "notes_on_the_results": {"notes": ["The plasma frequency is 3.21 eV in the ab plane and 3.15 along c, with a root mean square of 3.19. On their own k-mesh, these sums have 0.49 states per eV and atom at the Fermi level.", "The resistivity times λ is 21.5 × 10⁻¹⁶ Ω m² in the ab plane and 20.3 along c, with a harmonic mean of 21.1."]}, "run_times": {"this_property": ["r²SCAN single point with band energies, 3 runs (5 atoms, 392 k-points): from 10 s (bands at 75 k-points) to 19 s (bands at 320 k-points) on 4 vCPUs (Intel Xeon), summing to 42 s.", "BoltzTraP2, band interpolation and Boltzmann transport, 2 runs (5 atoms, 5 bands): 4 s (75 irreducible k-points) and 4 s (180 irreducible k-points) on 4 vCPUs (AMD EPYC).", "Together these used 3.3 vCPU-minutes."]}}